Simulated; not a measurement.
{"formula": "Pt5AgSi", "space_group": "P4/mmm", "property": "shifts of the vibrations at Γ with pressure", "method": {"name": "harmonic modes at Γ, from force constants by perturbation theory in r²SCAN, in cells with 2% less and more volume, with the shape and atoms relaxed", "program": "The DFT code, with our own scripts for the modes and their slopes", "known_error": "In our only test on a metal, Sb, the slope was nearly twice the measured one, while in 14 insulators without moments, half of 62 measured slopes, all under 10 cm⁻¹ per GPa, were met within 0.4."}, "notes": ["A Grüneisen parameter is −d ln ν/d ln V, and a slope is that times the frequency over the bulk modulus, both at zero pressure and 0 K.", "In our tests, two codes' Grüneisen parameters differed by up to 0.15 for lines above 170 cm⁻¹, and mostly by up to 0.4 for those from 90 to 150, and none under 90 was compared. For a line near 90 cm⁻¹ that pressure softens fast, they were −5.9 and −4.4.", "In our tests on 20 non-magnetic metals in r²SCAN, 1.5 times the k-points along each axis changed the highest line's Grüneisen parameter by 3% or less in 18, and by 10 and 14% in the other two.", "The k-points can move a metal's low modes far: in our tests a denser mesh raised one by half in one metal, and made a large imaginary one real in another.", "The values leave out spin–orbit coupling."], "caution": "Some of these results are doubtful; see the notes after them.", "structure": {"cell": {"a": 3.925, "c": 7.103}, "sites": [["Pt", "1a", 0, 0, 0], ["Pt", "4i", 0, 0.5, 0.2958], ["Ag", "1c", 0.5, 0.5, 0], ["Si", "1b", 0, 0, 0.5]], "relaxed_in": "r²SCAN", "starting_structure": "a calculated one from the Materials Project"}, "values": {"highest_mode_slope_cm-1_per_GPa": 3.4, "highest_mode_gruneisen_parameter": 1.96, "least_gruneisen_parameter_of_modes_from_50_cm-1": 1.96, "modes": [{"frequency_cm-1": 53, "symmetry": "Eg", "allowed_in": "Raman", "gruneisen_parameter": 3.7, "slope_cm-1_per_GPa": 0.9, "kinetic_energy_and_motion": "Pt 100%"}, {"frequency_cm-1": 71, "symmetry": "Eu", "allowed_in": "infrared", "gruneisen_parameter": 4.3, "slope_cm-1_per_GPa": 1.4, "kinetic_energy_and_motion": "Pt 81%, Ag 18%"}, {"frequency_cm-1": 89, "symmetry": "B2u", "allowed_in": "neither Raman nor infrared", "gruneisen_parameter": 2.5, "slope_cm-1_per_GPa": 1.0, "kinetic_energy_and_motion": "Pt 100%"}, {"frequency_cm-1": 111, "symmetry": "A2u", "allowed_in": "infrared", "gruneisen_parameter": 3.6, "slope_cm-1_per_GPa": 1.8, "kinetic_energy_and_motion": "Pt 79%, Ag 21%"}, {"frequency_cm-1": 122, "symmetry": "B1g", "allowed_in": "Raman", "gruneisen_parameter": 2.4, "slope_cm-1_per_GPa": 1.4, "kinetic_energy_and_motion": "Pt 100%"}, {"frequency_cm-1": 127, "symmetry": "Eu", "allowed_in": "infrared", "gruneisen_parameter": 2.0, "slope_cm-1_per_GPa": 1.2, "kinetic_energy_and_motion": "Pt 88%"}, {"frequency_cm-1": 132, "symmetry": "A1g", "allowed_in": "Raman", "gruneisen_parameter": 2.6, "slope_cm-1_per_GPa": 1.6, "kinetic_energy_and_motion": "Pt 100%"}, {"frequency_cm-1": 156, "symmetry": "Eg", "allowed_in": "Raman", "gruneisen_parameter": 2.5, "slope_cm-1_per_GPa": 1.8, "kinetic_energy_and_motion": "Pt 100%"}, {"frequency_cm-1": 165, "symmetry": "A2u", "allowed_in": "infrared", "gruneisen_parameter": 2.9, "slope_cm-1_per_GPa": 2.2, "kinetic_energy_and_motion": "Ag 69%, Pt 31%"}, {"frequency_cm-1": 178, "symmetry": "Eu", "allowed_in": "infrared", "gruneisen_parameter": 2.47, "slope_cm-1_per_GPa": 2.0, "kinetic_energy_and_motion": "Ag 68%, Pt 32%"}, {"frequency_cm-1": 323, "symmetry": "Eu", "allowed_in": "infrared", "gruneisen_parameter": 2.34, "slope_cm-1_per_GPa": 3.5, "kinetic_energy_and_motion": "Si 88%; stretches Pt–Si"}, {"frequency_cm-1": 379, "symmetry": "A2u", "allowed_in": "infrared", "gruneisen_parameter": 1.96, "slope_cm-1_per_GPa": 3.4, "kinetic_energy_and_motion": "Si 97%; stretches Pt–Si"}], "bulk_modulus_GPa": 218, "percent_change_of_axes_for_1_percent_of_volume": {"a": 0.3, "c": 0.4}}, "ground_state": {"method": "r²SCAN", "program": "dft", "energy_above_hull_meV_per_atom": 52, "magnetic_order": "none"}, "notes_on_the_results": {"notes": ["If it's really a metal, free electrons largely hide the infrared lines.", "A separate calculation of its harmonic spectrum, by frozen waves, found no imaginary mode at its own wavevectors."]}, "run_times": {"this_property": ["r²SCAN relaxation in a fixed cell, 7 runs (7 atoms, 810 k-points): from 7 s (1 step) to 11 s (3 steps) on 16 vCPUs (AMD EPYC), summing to 61 s.", "r²SCAN DFPT Γ-point phonons with their ground state, 3 runs (7 atoms, 810 k-points): 7.2 to 9.7 min each on 16 vCPUs (AMD EPYC), summing to 26 min.", "Together these used 7.3 vCPU-hours."]}}